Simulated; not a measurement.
{"fragment": "NH2", "formula": "H2N", "face": "δ-Ni₂Si(100)", "about": "Part of a network of reactions for the thermal atomic layer deposition of Ni2Si on itself. The slab was cut from the crystal at rev-vdW-DF2's lattice (a = 5.016, b = 3.715, c = 7.040 Å), and is 6.9 Å thick, with its lowest 44% of atoms held and Ni outermost. In rev-vdW-DF2 it had the lowest surface energy, by only 1 to 3%, of 57 endings of 9 low-index faces that aren't polar, each in its smallest cell, at chemical potentials midway between those of the film's equilibria with its two neighbouring solids. In rev-vdW-DF2's tests of this slab with Cl, CO and an adatom, a finer k-mesh than the energies' moved an energy of adsorption by up to 0.007 eV (0.5%), a wider cell (where the site was the same) by 0.009 eV (0.7%), and more held layers by 0.07 eV (5.0%), where the percentages are of those energies' mean size. The film is taken to be this form of the crystal, though it may grow in another, or be amorphous.", "method": "Plane-wave PAW DFT. rev-vdW-DF2 made the structures and vibrations, from starts that learned potentials proposed, and r²SCAN+rVV10, optB88-vdW and RPBE are single points on those structures. optB88-vdW is close kin to rev-vdW-DF2, so their agreement shows little, and RPBE has no dispersion, so it binds large fragments too weakly. A star marks what is adsorbed. Each fragment is alone in its cell on a clean face, where a film that grows is crowded and rough. Energies are electronic, with no zero-point energy unless they say so. The slab is Ni48Si24, with its lowest 32 atoms held, in a cell of 1.05 nm² by 22.5 Å, with a dipole correction. Its k-mesh is 2×2 shifted for structures and 3×3 for energies, which are extrapolated from a Gaussian smearing of 0.2 eV. Each energy had a search for lower electronic states. rev-vdW-DF2's also tested for a magnet, and the other methods have spin only where it found one. Free molecules and solids were relaxed in rev-vdW-DF2 too, in cells and meshes of their own, and each method has one cutoff for them and the slab. Atoms count as bonded within 1.22 times the sum of their covalent radii plus 0.1 Å, and hollows of different stacking aren't told apart. Wavenumbers are with the slab held still, so by the reduced mass the stretch of a bond to one of its atoms is too low, by up to about half where that atom is much the lighter.", "search": "The learned potential PET-MAD relaxed 32 starts, which were made by docking it at random sites. It then tried 16 changes to the lowest. Another learned potential relaxed 96 more starts. DFT relaxed 3 of the proposed structures.", "known_errors": ["Against 9 binding energies of H, O and small molecules on Ru, Rh and Ir, derived from measurements, the mean absolute error was 0.33 eV (29% of the mean size) in rev-vdW-DF2, 0.49 (43%) in r²SCAN+rVV10, 0.33 (29%) in optB88-vdW and 0.29 (25%) in RPBE. In rev-vdW-DF2, all of them were too strong. RPBE's error is mostly that of NH₃ and two alkanes, which it binds too weakly or not at all. In rev-vdW-DF2, 7 differences between them of over 0.2 eV (0.61 on average) were 25% off, and 100% had the right sign. So rev-vdW-DF2 missed our pass mark (0.2 eV and 25%, with differences under 50% off and 85% right in sign). Trends between faces are barely tested. No measured case had a halogen, a precursor or a large ligand, or was on Mo or a compound.", "A random 75 early fragments were searched again, about three times as hard and from another seed. In rev-vdW-DF2 that found a state over 0.1 eV lower (3% of a mean formation energy) in 6 of them, by at most 0.8 eV. The larger ones among them had had about 50 to 65 starts on PET-MAD, where later ones have 112."], "formation_energy_eV": {"reaction": "NH3(g) → NH2* + 0.5 H2(g)", "rev-vdW-DF2": -0.8, "r²SCAN+rVV10": -0.93, "optB88-vdW": -0.8, "RPBE": -0.32, "range": "0.61 eV, 86% of their mean size (0.13 eV without RPBE)", "signs": "agree"}, "in_rev-vdW-DF2": {"bonded": "N to 1 Ni and 1 Si", "bonds_to_the_slab_Å": {"N1–Si(s)": [1.83], "N1–Ni(s)": [1.99]}, "own_bonds_Å": {"N1–H2": 1.02, "N1–H3": 1.02}, "bader_charge_e": -0.62, "bader_charges_e": {"N1": -1.39, "H2": 0.38, "H3": 0.38}, "work_function_eV": {"clean": 4.95, "with_it": 4.48}, "d_band_centre_of_the_bonded_atoms_when_clean_eV": -1.33, "largest_move_of_a_slab_atom_Å": 0.1, "wavenumbers_cm-1": "159 328 523 617 724 781 1498 3364 3454", "poses_and_their_eV_above_it_on_the_structures_mesh": [["N to 1 Ni and 1 Si", 0.0], ["N to 1 Ni and 1 Si", 0.07], ["N to 2 Ni", 0.37]], "structure_Å": "N1 0.00 0.00 1.08; H2 -0.74 0.44 1.64; H3 0.48 -0.72 1.64; Si(s) -0.43 -0.46 -0.64; Ni(s) 1.18 1.24 0.08"}, "run_times": ["a search for a fragment's poses with the learned potential PET-MAD (75 atoms): 72 s on 16 vCPUs (AMD EPYC).", "relaxations with a learned potential, and not DFT (75 atoms): 3 s on one shared H100.", "rev-vdW-DF2 relaxation of a slab, 4 runs (72 to 75 atoms): 23 to 65 s each on 16 vCPUs (AMD EPYC).", "rev-vdW-DF2 single point on a slab, with a search for lower electronic states, 3 runs (72 to 75 atoms): 21 to 200 s each on 16 vCPUs (AMD EPYC).", "r²SCAN+rVV10 single point on a slab, with a search for lower electronic states, 2 runs (72 to 75 atoms): 89 to 115 s each on 16 vCPUs (AMD EPYC).", "optB88-vdW single point on a slab, with a search for lower electronic states, 2 runs (72 to 75 atoms): 32 to 42 s each on 16 vCPUs (AMD EPYC).", "RPBE single point on a slab, with a search for lower electronic states, 2 runs (72 to 75 atoms): 26 to 30 s each on 16 vCPUs (AMD EPYC).", "rev-vdW-DF2 force constants of an adsorbate by finite differences in the DFT code (75 atoms): 260 s on 16 vCPUs (AMD EPYC)."]}